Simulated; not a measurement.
{"formula": "Na3B6O10Cl", "space_group": "P2_12_12_1", "property": "effective masses", "method": {"name": "r²SCAN without spin–orbit coupling or phonons, as the bare bands' conductivity masses, averaged over each edge's carriers at 300 K", "program": "The DFT code and BoltzTraP2 26.3.1", "known_error": "We have no test on bands as narrow as its holes', whose masses depend strongly on the functional, and whose real carriers often hop as small polarons, while in our tests the electrons' masses of 12 semiconductors were 8% off HSE06's."}, "notes": ["A carrier's mass is the harmonic mean over directions.", "The distance to the next band is the least at one k-point, among the states within 0.1 eV of the edge.", "A density-of-states mass gives the effective density of states at 300 K, and can lie under the conductivity mass where a band isn't parabolic.", "Values are capped at 50 mₑ. A heavier mass is only rough, and the interpolation's noise can make it far too light.", "The remaining notes are on the crystal's structure and ground state.", "The gap in r²SCAN is typically 20 to 30% too narrow, by our tests."], "values": {"electron_mass_mₑ": 0.59, "electron_masses_by_direction_mₑ": {"along a": 0.56, "along b": 0.6, "along c": 0.63}, "electron_density_of_states_mass_mₑ": 0.59, "effective_density_of_conduction_states_at_300_K_per_cm3": 1.1e+19, "conduction_bottom_at": "Γ", "distance_to_the_next_conduction_band_eV": 0.63, "hole_mass_mₑ": 43, "hole_masses_by_direction_mₑ": {"along c": 38, "along a": 42, "along b": "over 50"}, "hole_density_of_states_mass_mₑ": 24, "effective_density_of_valence_states_at_300_K_per_cm3": 2.9e+21, "valence_top_at": "Γ", "distance_to_the_next_valence_band_eV": 0.0}, "structure": {"cell": {"a": 7.454, "b": 9.893, "c": 12.788}, "sites": [["Na", "4a", 0.028, 0.2388, 0.2535], ["Na", "4a", 0.0556, 0.2081, 0.7577], ["Na", "4a", 0.0907, 0.9919, 0.0638], ["B", "4a", 0.0137, 0.7281, 0.9744], ["B", "4a", 0.0271, 0.265, 0.9794], ["B", "4a", 0.1203, 0.4973, 0.9325], ["B", "4a", 0.2407, 0.6306, 0.5893], ["B", "4a", 0.2538, 0.3684, 0.5907], ["B", "4a", 0.2555, 0.5, 0.7568], ["O", "4a", -0.0032, 0.1138, 0.5845], ["O", "4a", 0.0201, 0.3735, 0.9145], ["O", "4a", 0.0648, 0.6497, 0.5435], ["O", "4a", 0.0749, 0.3432, 0.5522], ["O", "4a", 0.1205, 0.7374, 0.0617], ["O", "4a", 0.1356, 0.2598, 0.066], ["O", "4a", 0.1843, 0.4991, 0.0449], ["O", "4a", 0.23, 0.6186, 0.7033], ["O", "4a", 0.2242, 0.4961, 0.363], ["O", "4a", 0.2425, 0.6213, 0.2052], ["Cl", "4a", 0.1745, 0.9793, 0.2766]], "relaxed_in": "r²SCAN", "starting_structure": "a measured one from the Crystallography Open Database"}, "ground_state": {"method": "r²SCAN", "program": "dft", "energy_above_hull_meV_per_atom": 0, "magnetic_order": "none"}, "notes_on_the_results": {"notes": ["Holes, whose edge lies at Γ: 38.1 mₑ along c, 42.2 along a and 50 along b, with a harmonic mean of 43.0. Their density-of-states mass, with all bands and valleys, is 23.6 mₑ. At the edge's own wavevector, the next band lies 0.01 eV lower. Among the states within 0.1 eV of the edge, that vertical distance falls to zero."]}, "run_times": {"this_property": ["r²SCAN single point with band energies, 7 runs (80 atoms, 12 k-points): from 16 s (bands at 1 k-point) to 11 min (bands at 320 k-points) on 16 vCPUs (Intel Xeon), summing to 26 min.", "BoltzTraP2, band interpolation and Boltzmann transport (80 atoms, 20 bands, 261 irreducible k-points): 6 s on 4 vCPUs (AMD EPYC).", "Together these used 6.9 vCPU-hours."]}}